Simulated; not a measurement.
{"formula": "In3Te2Se2", "space_group": "C2/m", "property": "relaxed structure and formation energy", "method": {"name": "r²SCAN+rVV10", "program": "dft", "known_error": "On compounds with a large volume per atom in our tests, it missed measured formation enthalpies by 0.06 eV per atom and volumes by 1.7% on average. Its competing phases and elements may have used one too. Put on one zero, their energies agreed within 0.13 meV per atom in nine of ten, but about one magnetic run in fifty ended in another state."}, "notes": ["A learned potential took the relaxation's first steps, and DFT finished it. No distortion of lower symmetry was looked for, except any that an order of spins or orbitals brings, so the crystal may be unstable against one.", "The values with spin–orbit coupling rest on a further run, with no atom moved. All the others leave it out.", "The hull is built from a list of measured and predicted phases of these elements, in the same method. Most of those were relaxed by a learned potential and then loosely by DFT, which in a few left the potential's cell as it was.", "The states at the Fermi level are averaged over about 0.1 eV.", "A label such as In1 counts that element's sites, in the structure's order.", "The formation energy is relative to fcc In, trigonal Te and trigonal Se.", "Our list of phases has no other structure of this formula, so none was compared."], "structure": {"cell": {"a": 13.467, "b": 4.095, "c": 7.117, "beta": 97.86}, "sites": [["In", "2a", 0, 0, 0], ["In", "4i", 0.2607, 0, 0.758], ["Te", "4i", 0.1176, 0, 0.386], ["Se", "4i", 0.3695, 0, 0.1149]], "relaxed_in": "r²SCAN+rVV10", "before_relaxation": {"source": "a calculated one from the Alexandria database", "space_group": "C2/m", "cell": {"a": 13.677, "b": 4.161, "c": 7.224, "beta": 97.66}, "sites": [["In", "2a", 0, 0, 0], ["In", "4i", 0.2621, 0, 0.7591], ["Te", "4i", 0.1187, 0, 0.3861], ["Se", "4i", 0.3688, 0, 0.1133]]}}, "values": {"formation_energy_eV_per_atom": -0.514, "energy_above_hull_meV_per_atom": 34, "cohesive_energy_eV_per_atom": 3.14, "band_gap_eV": 0.0, "states_at_fermi_level_per_eV_per_atom": 0.2, "unenhanced_sommerfeld_coefficient_mJ_per_K2_per_mol_of_atoms": 0.48, "density_g_per_cm3": 6.47, "volume_Å3_per_atom": 27.77, "magnetic_order": "none", "formation_energy_with_spin_orbit_eV_per_atom": -0.511, "band_gap_with_spin_orbit_eV": 0.0, "states_at_fermi_level_with_spin_orbit_per_eV_per_atom": 0.21, "dimensions_of_bonding": 3, "is_polar": false, "nearest_neighbours_Å": {"In–Se": 2.75, "In–Te": 2.9}, "neighbours": {"In1": "4 Se at 2.89 Å and 2 Te at 2.98 Å [InSe₄Te₂ octahedron]", "In2": "3 Se (1 at 2.75 and 2 at 2.92 Å) and 3 Te (2 at 2.90 and 1 at 3.05 Å) [InSe₃Te₃ octahedron, angles 86 to 94°]", "Te": "4 In (2 at 2.90, 1 at 2.98 and 1 at 3.05 Å)", "Se": "5 In (1 at 2.75, 2 at 2.89 and 2 at 2.92 Å)"}, "lowest_mixture_of_other_formulas": [{"formula": "In7Te10", "space_group": "R32", "share_of_atoms": 0.486, "formation_energy_eV_per_atom": -0.424, "structure_is_from": "the Materials Project"}, {"formula": "In2Se3", "space_group": "I4_1/amd", "share_of_atoms": 0.286, "formation_energy_eV_per_atom": -0.674, "structure_is_by_analogy": true}, {"formula": "InSe", "space_group": "R3m", "share_of_atoms": 0.229, "formation_energy_eV_per_atom": -0.654, "structure_is_from": "the Materials Project"}], "energy_above_that_mixture_meV_per_atom": 34}, "notes_on_the_results": {"notes": ["No moments survive from a start with parallel spins."]}, "run_times": {"relaxation_and_ground_state": ["The learned potential PET-MAD, first guess at the structure, which DFT may not use (7 atoms): 15 s on 4 vCPUs (AMD EPYC).", "r²SCAN+rVV10 single point, 2 runs (7 atoms): 11 s (48 k-points, spin-polarised) and 12 s (200 k-points, light settings) on 4 vCPUs (AMD EPYC).", "r²SCAN+rVV10 single point, 2 runs (7 atoms): 8 s (200 k-points, spin-polarised, light settings) and 9 s (432 k-points) on 16 vCPUs (AMD EPYC).", "r²SCAN+rVV10 relaxation (7 atoms, 192 k-points, 7 steps): 17 s on 16 vCPUs (AMD EPYC).", "r²SCAN+rVV10 single point with band energies (7 atoms, 240 k-points, bands at 282 k-points): 18 s on 16 vCPUs (AMD EPYC).", "r²SCAN+rVV10 single point with density of states (7 atoms, 96 k-points, 768-point k-mesh for the density of states): 9 s on 16 vCPUs (AMD EPYC).", "r²SCAN+rVV10+SOC single point with density of states (7 atoms, 96 k-points, 768-point k-mesh for the density of states): 31 s on 16 vCPUs (AMD EPYC).", "Together these used 27 vCPU-minutes."]}}